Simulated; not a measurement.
{"series": "Permittivity and gap: perovskite SrTiO₃ with 1 Ga for Ti in 4 formula units, made neutral, in the lowest arrangement found, stress-free", "what_changes": "what makes it neutral", "about": "These values are gathered from the members' own records, and the series may have further members that aren't given here. A pair of members is compared in the methods that have both. The methods disagree on it if two put it in opposite orders, each by more than any stated margin, and it's otherwise too close to tell if one is within that margin. Signs are counted likewise. A percentage is null where the mean size is within the margin. Agreement between methods doesn't show that they're right.", "quantities": [{"quantity": "1000 over the mean static permittivity", "methods_and_checks": ["DFT in VASP at 0 K, in small ordered cells, from structures that the learned potential PET-MAD proposed. Each functional has its own relaxations. A ferroelectric cell's permittivity is that of one frozen domain. So a dopant or strain that makes it more polar can lower it here, and yet raise it at room temperature, by bringing the Curie point nearer. No such permittivity has a check against measurements. Of the checks against measurements that bear on such cells, r²SCAN+rVV10 passed 2 and missed 3, as the members' records say. It missed the check of changes with doping and alloying. A doped cell is one arrangement in one shape of cell, either of which can decide the sign of a change. Undoped SrTiO₃ is slightly ferroelectric here in r²SCAN+rVV10 and PBEsol, but not in the LDA, so a change that undoes this can raise its permittivity. The real crystal isn't polar even when cold, because of its ions' quantum motion, which is left out here."]}, {"quantity": "the permittivity between fields of ±1 MV/cm along the most polarisable axis", "methods_and_checks": ["DFT in VASP at 0 K, in small ordered cells, from structures that the learned potential PET-MAD proposed. Each functional has its own relaxations. Of the checks against measurements that bear on such cells, r²SCAN+rVV10 passed none and missed 1, as the members' records say. A doped cell is one arrangement in one shape of cell, either of which can decide the sign of a change."]}, {"quantity": "the gap, in eV", "methods_and_checks": ["DFT in VASP at 0 K, in small ordered cells, from structures that the learned potential PET-MAD proposed. Each functional has its own relaxations, but for the hybrids and any G₀W₀, which are on the r²SCAN+rVV10 structures. Of the checks against measurements that bear on such cells, HSE06 passed 1 and missed none, as the members' records say. A doped cell is one arrangement in one shape of cell, either of which can decide the sign of a change."], "agreement": {"margin": 0.02, "all methods": {"on_each_pair's_order": {"agree": 4, "disagree": 1, "too_close_to_tell": 1}}, "PBEsol against r²SCAN+rVV10": {"on_each_pair's_order": {"agree": 4, "disagree": 0, "too_close_to_tell": 2}, "mean_difference": -0.338, "mean_absolute_difference_as_percent_of_the_mean_size": 15.3}, "HSE06 against r²SCAN+rVV10": {"on_each_pair's_order": {"agree": 4, "disagree": 0, "too_close_to_tell": 2}, "mean_difference": 1.12, "mean_absolute_difference_as_percent_of_the_mean_size": 50.8}, "dielectric-dependent hybrid against r²SCAN+rVV10": {"on_each_pair's_order": {"agree": 4, "disagree": 0, "too_close_to_tell": 2}, "mean_difference": 1.28, "mean_absolute_difference_as_percent_of_the_mean_size": 58.2}}}]}